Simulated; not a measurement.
{"formula": "Cu2HgGeTe3S", "space_group": "Cm", "property": "surface energy and work function", "of": {"face": "(1 0 0)", "terminations": ["half a plane of Hg, with 3 Te at 2.45 Å beneath it as cut", "half a plane of Hg, with Cu2Ge at 0.12 Å beneath it as cut"]}, "method": {"name": "r²SCAN+rVV10 on a slab", "program": "dft", "known_error": "In our r²SCAN tests, work functions were 0.2 eV too low on average and up to 0.7 (37 faces of 16 crystals), and five elements' mean surface energies within 21% of measurement; compounds' are untested."}, "notes": ["The surface stress is rough: in our test on one face of a metal, it went from 0.8 to 1.9 N/m with the mesh and the thickness.", "The cut leaves half of one plane on each side, and a face that ends in a whole plane can have very different values.", "The slab's two sides differ, so its energy and stress are their means, and any pair of numbers is in the order of the terminations.", "The slab is bare and stoichiometric. A learned potential (PET-OMat) chose its cut and starting positions, from which r²SCAN+rVV10 relaxed it, with its middle held. A reconstruction may have been missed, and no other thickness was tried.", "The values leave out spin–orbit coupling.", "The remaining notes are on the crystal's structure and ground state.", "r²SCAN+rVV10 puts Cu's and Ag's filled d levels too high, so such a compound's gap is typically 0.6 to 1.1 eV too narrow, and can close."], "caution": "Some of these results are doubtful; see the notes after them.", "values": {"mean_surface_energy_J_per_m2": 0.53, "work_function_eV": [5.67, 4.64], "mean_tensile_surface_stress_averaged_over_directions_N_per_m": 0.6, "outer_atoms_move_out_from_slab_middle_A": [{"Hg": 0.14}, {"Hg": -0.73}]}, "structure": {"cell": {"a": 8.453, "b": 8.495, "c": 7.092, "beta": 125.67}, "sites": [["Cu", "4b", 0, 0.2237, 0], ["Hg", "2a", 0.4859, 0, 0.4676], ["Ge", "2a", 0.0084, 0, 0.462], ["Te", "2a", 0.6251, 0, 0.1884], ["Te", "4b", 0.1319, 0.2347, 0.7537], ["S", "2a", 0.0987, 0, 0.2137]], "relaxed_in": "r²SCAN+rVV10", "starting_structure": "a calculated one from the Open Quantum Materials Database", "slab": {"atoms": 48, "thickness_A": 10.3, "surface_cell": {"a": 8.49, "b": 14.18, "gamma": 90.0}}}, "ground_state": {"method": "r²SCAN+rVV10", "program": "dft", "energy_above_hull_meV_per_atom": 36, "magnetic_order": "none"}, "notes_on_the_results": {"notes": ["Relaxing moves Hg atoms by up to 1.6 Å, so the values are of a face that has rearranged, and may no longer end as it was cut.", "The cut breaks 3.3 Cu–Te (2.55 Å), 2.5 Hg–Te (2.79 to 2.83 Å), 1.7 Ge–Te (2.63 Å) and 0.8 Hg–S (2.66 Å) bonds per nm², for the two new faces together.", "Another cut of this face gives 0.48 J/m², as the mean of its two sides."]}, "run_times": {"this_property": ["The learned potential PET-OMat, first guess at the structure, which DFT may not use (8 atoms): 10 s on 4 vCPUs (AMD EPYC).", "The learned potential PET-OMat, screening and relaxations of candidate slabs, 3 runs (at most 112 atoms): from 66 s (1 face) to 5.6 min (13 faces) on 16 vCPUs, summing to 8.3 min.", "r²SCAN+rVV10 relaxation in a fixed cell, 5 runs (cell with vacuum): from 66 s (24 atoms, 30 k-points, 6 steps) to 5.1 min (48 atoms, 24 k-points, 9 steps) on 16 vCPUs (AMD EPYC), summing to 13 min.", "r²SCAN+rVV10 single point, 10 runs: from 34 s (8 atoms, 1,200 k-points) to 3.1 min (48 atoms, 40 k-points, cell with vacuum) on 16 vCPUs (AMD EPYC), summing to 15 min.", "r²SCAN+rVV10 single point with band energies, 2 runs (cell with vacuum): 2.1 min (24 atoms, 100 k-points, bands at 38 k-points) and 4.7 min (48 atoms, 40 k-points, bands at 17 k-points) on 16 vCPUs (AMD EPYC).", "Together these used 12 vCPU-hours.", "These runs were for 5 cuts of its faces together."]}}